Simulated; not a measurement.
{"formula": "Mg4HgS5", "space_group": "R3m", "property": "second-order optical susceptibility", "method": {"name": "r²SCAN perturbation theory to third order, for the electrons at low frequency with the ions held", "program": "The DFT code, with our own scripts for the figures over directions", "known_error": "In our tests on 17 crystals with gaps over 1.5 eV in r²SCAN, a main entry was typically 15% from the one measured with infrared light and at worst 3 times it, in NaNO₂, and small entries were far rougher."}, "notes": ["The response has local fields but no excitons, and keeps r²SCAN's own gap, which is about 1.7 eV on its k-mesh, though a mesh can miss the band edges.", "d is half of χ⁽²⁾, in Voigt's notation with x along a and z along c. Symmetry, and Kleinman's at low frequency, gives the entries that aren't listed, and all change sign in the inverted crystal.", "A powder's d is Kurtz and Perry's root mean square over orientations, which ignores phase matching. The largest d is a size, without its sign.", "Miller's ratio is the powder's d over the cube of the mean linear susceptibility.", "The tests that give the known error had no compound of Hg.", "The values leave out spin–orbit coupling.", "The remaining notes are on the crystal's structure and ground state.", "The gap in r²SCAN is typically 20 to 30% too narrow, by our tests."], "values": {"powder_d_pm_per_V": 8.06, "largest_d_with_pump_and_harmonic_polarised_alike_pm_per_V": 12.1, "light_polarised_for_that_d": "at θ = 75° from z and φ = −30° from x", "d_pm_per_V": {"d22": 10.5, "d33": -4.57, "d31": 3.74}, "refractive_indices_for_light_polarised": {"across c": 2.137, "along c": 2.068}, "miller_ratio_pm_per_V": 0.193}, "structure": {"cell": {"a": 4.044, "c": 49.432}, "sites": [["Mg", "3a", 0, 0, 0], ["Mg", "3a", 0, 0, 0.1969], ["Mg", "3a", 0, 0, 0.3988], ["Mg", "3a", 0, 0, 0.7978], ["Hg", "3a", 0, 0, 0.597], ["S", "3a", 0, 0, 0.1472], ["S", "3a", 0, 0, 0.3492], ["S", "3a", 0, 0, 0.5454], ["S", "3a", 0, 0, 0.7482], ["S", "3a", 0, 0, 0.9505]], "relaxed_in": "r²SCAN", "starting_structure": "a calculated one from the Alexandria database"}, "ground_state": {"method": "r²SCAN", "program": "dft", "energy_above_hull_meV_per_atom": 38, "magnetic_order": "none"}, "run_times": {"this_property": ["r²SCAN DFPT Raman tensors and χ⁽²⁾ with their ground state (10 atoms, 49 k-points, 392-point k-mesh for the density and further k-points of its own for the field's response): 3.3 min on 16 vCPUs (AMD EPYC)."]}}